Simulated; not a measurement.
{"series": "The ions of ReClₙ, in the gas", "what_changes": "the number of Cl ligands, n", "about": "These values are gathered from the members' own records, and the series may have further members that aren't given here. A pair of members is compared in the methods that have both. The methods disagree on it if two put it in opposite orders, each by more than any stated margin, and it's otherwise too close to tell if one is within that margin. Signs are counted likewise. A percentage is null where the mean size is within the margin. Agreement between methods doesn't show that they're right.", "quantities": [{"quantity": "the vertical ionisation energy, in eV", "methods_and_checks": ["Single points in PySCF, in a triple-zeta basis with diffuse functions (quadruple zeta for CCSD(T)), on ωB97X-D3(BJ) structures, with a shared spin–orbit shift and, unless the value is vertical, zero-point energy. A member may never have been made. The check that follows covers only the members that are marked as within it. On 24 measured vertical ionisation energies of transition metals' compounds (d⁰ and d¹⁰ halides and oxides, metallocenes and two carbonyls), ωB97M-V is off by a mean of 0.22 eV (2.3%), which passes the limit of 5% that was set beforehand, as do its trends."], "members": [{"member": "ReCl", "note": "The methods disagree on the spin of ReCl: in CCSD(T) the septet, at the anion's structure, is 0.11 eV below the relaxed quintet that is given, in electronic energy. The methods disagree on the spin of ReCl: the septet is lower in PBE0-D3(BJ) and r²SCAN-D4, by up to 0.31 eV. The relaxed ReCl is taken as the quintet in every method. The spin–orbit shift, which is only rough for a transition metal's ions, is 0.30 eV for this value.", "ωB97M-V": 8.15, "PBE0-D3(BJ)": 7.77, "r²SCAN-D4": 7.68, "B2GP-PLYP-D3(BJ)": 7.97, "CCSD(T)": 7.93}, {"member": "ReCl2", "ωB97M-V": 9.49, "PBE0-D3(BJ)": 9.37, "r²SCAN-D4": 9.18, "B2GP-PLYP-D3(BJ)": 9.36, "CCSD(T)": 9.43}, {"member": "ReCl3", "ωB97M-V": 8.99, "PBE0-D3(BJ)": 8.85, "r²SCAN-D4": 8.66, "B2GP-PLYP-D3(BJ)": 8.75, "CCSD(T)": 8.87}, {"member": "ReCl4", "ωB97M-V": 8.94, "PBE0-D3(BJ)": 8.74, "r²SCAN-D4": 8.45, "B2GP-PLYP-D3(BJ)": 8.58, "CCSD(T)": 8.76}, {"member": "ReCl5", "ωB97M-V": 9.69, "PBE0-D3(BJ)": 9.36, "r²SCAN-D4": 9.04, "B2GP-PLYP-D3(BJ)": 9.11, "CCSD(T)": 9.38}], "agreement": {"margin": 0.05, "all methods": {"on_each_member's_sign": {"agree": 5, "disagree": 0}, "on_each_pair's_order": {"agree": 8, "disagree": 1, "too_close_to_tell": 1}}, "PBE0-D3(BJ) against ωB97M-V": {"on_each_member's_sign": {"agree": 5, "disagree": 0}, "on_each_pair's_order": {"agree": 8, "disagree": 0, "too_close_to_tell": 2}, "mean_difference": -0.234, "mean_absolute_difference_as_percent_of_the_mean_size": 2.6, "mean_absolute_difference_in_changes_between_members_as_percent_of_their_mean_size": 19.6}, "r²SCAN-D4 against ωB97M-V": {"on_each_member's_sign": {"agree": 5, "disagree": 0}, "on_each_pair's_order": {"agree": 8, "disagree": 1, "too_close_to_tell": 1}, "mean_difference": -0.45, "mean_absolute_difference_as_percent_of_the_mean_size": 5.0, "mean_absolute_difference_in_changes_between_members_as_percent_of_their_mean_size": 23.1}, "B2GP-PLYP-D3(BJ) against ωB97M-V": {"on_each_member's_sign": {"agree": 5, "disagree": 0}, "on_each_pair's_order": {"agree": 8, "disagree": 1, "too_close_to_tell": 1}, "mean_difference": -0.298, "mean_absolute_difference_as_percent_of_the_mean_size": 3.3, "mean_absolute_difference_in_changes_between_members_as_percent_of_their_mean_size": 29.8}, "CCSD(T) against ωB97M-V": {"on_each_member's_sign": {"agree": 5, "disagree": 0}, "on_each_pair's_order": {"agree": 8, "disagree": 0, "too_close_to_tell": 2}, "mean_difference": -0.178, "mean_absolute_difference_as_percent_of_the_mean_size": 2.0, "mean_absolute_difference_in_changes_between_members_as_percent_of_their_mean_size": 16.5}}}, {"quantity": "the adiabatic ionisation energy, in eV", "methods_and_checks": ["Single points in PySCF, in a triple-zeta basis with diffuse functions (quadruple zeta for CCSD(T)), on ωB97X-D3(BJ) structures, with a shared spin–orbit shift and, unless the value is vertical, zero-point energy. A member may never have been made. Each ion has the lowest form that any start reached. Other isomers weren't searched for, and may lie lower. The check that follows covers only the members that are marked as within it. On 23 measured adiabatic ionisation energies of transition metals' compounds (small oxides, carbonyls, Cp compounds and three monofluorides), ωB97M-V is off by a mean of 0.22 eV (2.9%), which passes the limit of 5% that was set beforehand, as do its trends."], "members": [{"member": "ReCl", "note": "The methods disagree on the spin of ReCl: in CCSD(T) the septet, at the anion's structure, is 0.11 eV below the relaxed quintet that is given, in electronic energy. The methods disagree on the spin of ReCl: the septet is lower in PBE0-D3(BJ) and r²SCAN-D4, by up to 0.31 eV. The relaxed ReCl is taken as the quintet in every method. The spin–orbit shift, which is only rough for a transition metal's ions, is 0.29 eV for this value.", "ωB97M-V": 8.14, "PBE0-D3(BJ)": 7.75, "r²SCAN-D4": 7.66, "B2GP-PLYP-D3(BJ)": 7.96, "CCSD(T)": 7.92}, {"member": "ReCl2", "ωB97M-V": 8.88, "PBE0-D3(BJ)": 8.82, "r²SCAN-D4": 8.68, "B2GP-PLYP-D3(BJ)": 8.8, "CCSD(T)": 8.98}, {"member": "ReCl3", "ωB97M-V": 8.33, "PBE0-D3(BJ)": 8.19, "r²SCAN-D4": 8.04, "B2GP-PLYP-D3(BJ)": 8.13, "CCSD(T)": 8.3}, {"member": "ReCl4", "ωB97M-V": 8.37, "PBE0-D3(BJ)": 8.16, "r²SCAN-D4": 7.94, "B2GP-PLYP-D3(BJ)": 8.06, "CCSD(T)": 8.28}, {"member": "ReCl5", "ωB97M-V": 9.64, "PBE0-D3(BJ)": 9.37, "r²SCAN-D4": 9.17, "B2GP-PLYP-D3(BJ)": 9.19, "CCSD(T)": 9.42}], "agreement": {"margin": 0.05, "all methods": {"on_each_member's_sign": {"agree": 5, "disagree": 0}, "on_each_pair's_order": {"agree": 9, "disagree": 0, "too_close_to_tell": 1}}, "PBE0-D3(BJ) against ωB97M-V": {"on_each_member's_sign": {"agree": 5, "disagree": 0}, "on_each_pair's_order": {"agree": 9, "disagree": 0, "too_close_to_tell": 1}, "mean_difference": -0.214, "mean_absolute_difference_as_percent_of_the_mean_size": 2.5, "mean_absolute_difference_in_changes_between_members_as_percent_of_their_mean_size": 22.3}, "r²SCAN-D4 against ωB97M-V": {"on_each_member's_sign": {"agree": 5, "disagree": 0}, "on_each_pair's_order": {"agree": 9, "disagree": 0, "too_close_to_tell": 1}, "mean_difference": -0.374, "mean_absolute_difference_as_percent_of_the_mean_size": 4.3, "mean_absolute_difference_in_changes_between_members_as_percent_of_their_mean_size": 20.8}, "B2GP-PLYP-D3(BJ) against ωB97M-V": {"on_each_member's_sign": {"agree": 5, "disagree": 0}, "on_each_pair's_order": {"agree": 9, "disagree": 0, "too_close_to_tell": 1}, "mean_difference": -0.244, "mean_absolute_difference_as_percent_of_the_mean_size": 2.8, "mean_absolute_difference_in_changes_between_members_as_percent_of_their_mean_size": 24.5}, "CCSD(T) against ωB97M-V": {"on_each_member's_sign": {"agree": 5, "disagree": 0}, "on_each_pair's_order": {"agree": 9, "disagree": 0, "too_close_to_tell": 1}, "mean_difference": -0.092, "mean_absolute_difference_as_percent_of_the_mean_size": 1.5, "mean_absolute_difference_in_changes_between_members_as_percent_of_their_mean_size": 23.4}}}, {"quantity": "the adiabatic electron affinity, in eV", "methods_and_checks": ["Single points in PySCF, in a triple-zeta basis with diffuse functions (quadruple zeta for CCSD(T)), on ωB97X-D3(BJ) structures, with a shared spin–orbit shift and, unless the value is vertical, zero-point energy. A member may never have been made. Each ion has the lowest form that any start reached. Other isomers weren't searched for, and may lie lower. The check that follows covers only the members that are marked as within it. On 36 measured adiabatic electron affinities of transition metals' compounds (mostly oxides and carbonyls, with only two halides), ωB97M-V is off by a mean of 0.20 eV (9.8%), which passes the limit of 12% that was set beforehand, as do its trends."], "members": [{"member": "ReCl", "note": "The methods disagree on the spin of ReCl: in CCSD(T) the septet, at the anion's structure, is 0.11 eV below the relaxed quintet that is given, in electronic energy. The methods disagree on the spin of ReCl: the septet is lower in PBE0-D3(BJ) and r²SCAN-D4, by up to 0.31 eV. The relaxed ReCl is taken as the quintet in every method. The spin–orbit shift, which is only rough for a transition metal's ions, is 0.30 eV for this value. Its own record has more doubts.", "ωB97M-V": 1.55, "PBE0-D3(BJ)": 1.55, "r²SCAN-D4": 1.59, "B2GP-PLYP-D3(BJ)": 1.55, "CCSD(T)": 1.72}, {"member": "ReCl2", "ωB97M-V": 2.44, "PBE0-D3(BJ)": 2.05, "r²SCAN-D4": 1.93, "B2GP-PLYP-D3(BJ)": 2.3, "CCSD(T)": 2.24}, {"member": "ReCl3", "note": "With the spin–orbit shift, which the relaxation lacks, the relaxed ReCl3⁻ is 0.07 eV higher than at the neutral's structure, so it may not be the lowest form. The quartet of ReCl3⁻ lies too close to its sextet to be sure of its spin.", "ωB97M-V": 2.51, "PBE0-D3(BJ)": 2.36, "r²SCAN-D4": 2.27, "B2GP-PLYP-D3(BJ)": 2.38, "CCSD(T)": 2.54}, {"member": "ReCl4", "ωB97M-V": 3.66, "PBE0-D3(BJ)": 3.45, "r²SCAN-D4": 3.27, "B2GP-PLYP-D3(BJ)": 3.44, "CCSD(T)": 3.67}, {"member": "ReCl5", "ωB97M-V": 4.06, "PBE0-D3(BJ)": 3.79, "r²SCAN-D4": 3.61, "B2GP-PLYP-D3(BJ)": 3.75, "CCSD(T)": 3.96}], "agreement": {"margin": 0.05, "all methods": {"on_each_member's_sign": {"agree": 5, "disagree": 0}, "on_each_pair's_order": {"agree": 10, "disagree": 0}}, "PBE0-D3(BJ) against ωB97M-V": {"on_each_member's_sign": {"agree": 5, "disagree": 0}, "on_each_pair's_order": {"agree": 10, "disagree": 0}, "mean_difference": -0.204, "mean_absolute_difference_as_percent_of_the_mean_size": 7.2, "mean_absolute_difference_in_changes_between_members_as_percent_of_their_mean_size": 14.4}, "r²SCAN-D4 against ωB97M-V": {"on_each_member's_sign": {"agree": 5, "disagree": 0}, "on_each_pair's_order": {"agree": 10, "disagree": 0}, "mean_difference": -0.31, "mean_absolute_difference_as_percent_of_the_mean_size": 11.5, "mean_absolute_difference_in_changes_between_members_as_percent_of_their_mean_size": 21.0}, "B2GP-PLYP-D3(BJ) against ωB97M-V": {"on_each_member's_sign": {"agree": 5, "disagree": 0}, "on_each_pair's_order": {"agree": 10, "disagree": 0}, "mean_difference": -0.16, "mean_absolute_difference_as_percent_of_the_mean_size": 5.6, "mean_absolute_difference_in_changes_between_members_as_percent_of_their_mean_size": 11.4}, "CCSD(T) against ωB97M-V": {"on_each_member's_sign": {"agree": 5, "disagree": 0}, "on_each_pair's_order": {"agree": 10, "disagree": 0}, "mean_difference": -0.018, "mean_absolute_difference_as_percent_of_the_mean_size": 3.6, "mean_absolute_difference_in_changes_between_members_as_percent_of_their_mean_size": 13.9}}}, {"quantity": "the peak of the total cross section for ionisation by electrons, in Å²", "methods_and_checks": ["The binary-encounter-Bethe (BEB) model, on PySCF's Hartree–Fock orbitals with its threshold moved to DFT's ionisation energy, or on G₀W₀'s levels from ωB97X-D3(BJ). Both have core potentials beyond Ne. On 1 measured peak cross section of a transition metal's compound, BEB on Hartree–Fock's levels is off by 0.30 Å² (2.0%), but that is too few to judge."], "members": [{"member": "ReCl", "note": "The methods disagree on the spin of ReCl: in CCSD(T) the septet, at the anion's structure, is 0.11 eV below the relaxed quintet that is given, in electronic energy. The methods disagree on the spin of ReCl: the septet is lower in PBE0-D3(BJ) and r²SCAN-D4, by up to 0.31 eV. The relaxed ReCl is taken as the quintet in every method.", "BEB on Hartree–Fock's levels": 8.42, "BEB on G₀W₀'s levels": 10.5}, {"member": "ReCl2", "BEB on Hartree–Fock's levels": 11.3, "BEB on G₀W₀'s levels": 12.8}, {"member": "ReCl3", "BEB on Hartree–Fock's levels": 13.4, "BEB on G₀W₀'s levels": 15.8}, {"member": "ReCl4", "BEB on Hartree–Fock's levels": 15.8, "BEB on G₀W₀'s levels": 18.9}, {"member": "ReCl5", "BEB on Hartree–Fock's levels": 18.8, "BEB on G₀W₀'s levels": 22.2}], "agreement": {"BEB on G₀W₀'s levels against BEB on Hartree–Fock's levels": {"on_each_member's_sign": {"agree": 5, "disagree": 0}, "on_each_pair's_order": {"agree": 10, "disagree": 0}, "mean_difference": 2.5, "mean_absolute_difference_as_percent_of_the_mean_size": 18.4, "mean_absolute_difference_in_changes_between_members_as_percent_of_their_mean_size": 19.1}}}, {"quantity": "the mean static electronic polarisability, in Å³", "methods_and_checks": ["ωB97M-V without its VV10 term, in PySCF, with all electrons in x2c-TZVPPall and diffuse functions. The polarisability is the electronic part alone, from the dipole in small static fields. The check that follows covers only the members that are marked as within it. On 16 measured polarisabilities (of hydrides, halides, three metallocenes and OsO4), ωB97M-V is off by a mean of 0.31 Å³ (3.6%), which passes the limit of 6% that was set beforehand, as do its trends."], "members": [{"member": "ReCl", "note": "The methods disagree on the spin of ReCl: in CCSD(T) the septet, at the anion's structure, is 0.11 eV below the relaxed quintet that is given, in electronic energy. The methods disagree on the spin of ReCl: the septet is lower in PBE0-D3(BJ) and r²SCAN-D4, by up to 0.31 eV. The relaxed ReCl is taken as the quintet in every method.", "ωB97M-V": 10.7}, {"member": "ReCl2", "ωB97M-V": 10.3}, {"member": "ReCl3", "ωB97M-V": 12.4}, {"member": "ReCl4", "ωB97M-V": 15.1}, {"member": "ReCl5", "ωB97M-V": 17.8}]}]}